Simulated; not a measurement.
{"formula": "Sr3In2Sn9", "space_group": "Immm", "property": "Mössbauer parameters", "of": {"nucleus": "119Sn"}, "method": {"name": "r²SCAN", "program": "dft", "known_error": "In our tests its isomer shifts missed 27 measured ones by 0.12 mm/s on average, and its splittings were typically a quarter off, and too large for tin(II)."}, "notes": ["The parameters are for atoms at rest. Velocities are for the γ ray of 23.87 keV. The splitting has the sign of eQVzz, for the excited level's tabulated quadrupole moment Q of −132 mb (Stone, IAEA, INDC(NDS)-0833, 2021). A site's number counts its element's sites in the structure's order.", "The isomer shift is against CaSnO₃ or SnO₂, from the density at the nucleus by a straight line that is fitted to the measured shifts of 27 sites. How well it ranks similar crystals hasn't been tested.", "Spin–orbit coupling is left out, which can move the gradients at and beside In and Sn. In our tests it moved some heavy elements' by next to nothing, and Bi's in Bi₂Se₃ by over half.", "Where the asymmetry is near 1, the signs and Vzz's axis say little.", "The remaining notes are on the crystal's structure and ground state.", "r²SCAN puts grey tin, the reference for Sn, about 0.1 eV per atom too far below white tin, the metal (against the real difference in Mehl et al., arXiv:2010.07168). So a metal's formation energy can be about 0.1 eV too high for each Sn atom, as our fit to measured intermetallics also finds, with a wide scatter. That changes its energy above the hull only where elemental Sn is a competing phase."], "structure": {"cell": {"a": 5.422, "b": 11.405, "c": 13.724}, "sites": [["Sr", "2a", 0, 0, 0], ["Sr", "4i", 0, 0, 0.3008], ["In", "4h", 0, 0.177, 0.5], ["Sn", "2d", 0.5, 0, 0.5], ["Sn", "8l", 0, 0.272, 0.1414], ["Sn", "8l", 0, 0.3661, 0.3464]], "relaxed_in": "r²SCAN", "starting_structure": "a calculated one from the Alexandria database"}, "values": {"sites": {"Sn1": {"isomer_shift_mm_per_s": 2.84, "quadrupole_splitting_mm_per_s": -0.93, "Vzz_1e21_V_per_m2": 10.8, "asymmetry": 0.51, "Vzz_axis": "along b"}, "Sn2": {"isomer_shift_mm_per_s": 2.63, "quadrupole_splitting_mm_per_s": -0.66, "Vzz_1e21_V_per_m2": 7.02, "asymmetry": 0.93, "Vzz_axis": "along a"}, "Sn3": {"isomer_shift_mm_per_s": 2.47, "quadrupole_splitting_mm_per_s": -0.44, "Vzz_1e21_V_per_m2": 5.12, "asymmetry": 0.4, "Vzz_axis": "along b (towards a neighbouring Sn)"}}, "mean_isomer_shift_mm_per_s": 2.58}, "ground_state": {"method": "r²SCAN", "program": "dft", "energy_above_hull_meV_per_atom": 126, "magnetic_order": "none"}, "notes_on_the_results": {"notes": ["By Löwdin's projections, Sn1's valence shell holds 1.60 s and 2.34 p electrons, of which the p orbital along the axis of Vzz holds 0.67 electrons, and the two across it 0.84 each on average; Sn2's valence shell holds 1.55 s and 2.47 p electrons, of which the p orbital along the axis of Vzz holds 0.75 electrons, and the two across it 0.86 each on average; Sn3's valence shell holds 1.48 s and 2.62 p electrons, of which the p orbital along the axis of Vzz holds 0.82 electrons, and the two across it 0.90 each on average. These counts move charge from anions to cations, so they compare only between sites with like neighbours, and to about 0.03 electron. In our tests an imbalance of under 0.2 electron followed the gradient poorly. In a few test crystals an s electron was worth about +3.6 mm/s of shift, and a p electron −0.4."]}, "run_times": {"this_property": ["r²SCAN single point with electric field gradients, 2 runs (14 atoms): 29 s (288 k-points) and 33 s (540 k-points) on 16 vCPUs (Intel Xeon).", "r²SCAN single point (14 atoms, 288 k-points): 44 s on 16 vCPUs (Intel Xeon).", "Together these used 28 vCPU-minutes."]}}